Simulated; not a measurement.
{"formula": "KBF4", "space_group": "Pnma", "property": "spin–orbit splittings at the band edges", "method": {"name": "r²SCAN with spin–orbit coupling", "program": "our DFT code", "known_error": "In our tests on 11 semiconductors with no atom heavier than tellurium, r²SCAN's split-off energies were typically 5% under the measured ones (in Carrier and Wei, arXiv:cond-mat/0403409), while its gaps are usually too narrow, and its spin splittings have had only one test against measurement (Sakano et al., arXiv:1205.3005)."}, "notes": ["The bands, and so the gap, were made self-consistent with spin–orbit coupling, with no atom moved.", "The crystal has an inversion, which with time reversal keeps every level twofold, so no band's spins are split.", "Coordinates of k are in the reciprocal axes of the conventional cell.", "The remaining notes are on the crystal's structure and ground state.", "The gap of a halide in r²SCAN is typically 25 to 35% too narrow, by our tests."], "caution": "The crystal's structure or ground state is in some doubt; see the notes after the results.", "values": {"r²SCAN_gap_without_the_coupling_eV": 9.23, "r²SCAN_gap_with_the_coupling_eV": 9.22, "valence_top_at": "near k = (0, 0, 0.33)", "conduction_bottom_at": "Γ", "valence_spin_splitting_meV": 0, "valence_spin_splitting_coefficient_α_eV_Å": 0, "conduction_spin_splitting_meV": 0, "conduction_spin_splitting_coefficient_α_eV_Å": 0}, "structure": {"cell": {"a": 8.577, "b": 5.389, "c": 6.964}, "sites": [["K", "4c", 0.1829, 0.25, 0.1594], ["B", "4c", 0.066, 0.25, 0.6886], ["F", "4c", 0.1878, 0.25, 0.5551], ["F", "4c", 0.4217, 0.25, 0.9029], ["F", "8d", 0.0789, 0.0381, 0.806]], "relaxed_in": "r²SCAN", "starting_structure": "a measured one from the Crystallography Open Database"}, "ground_state": {"method": "r²SCAN", "program": "our DFT code", "energy_above_hull_meV_per_atom": 0, "magnetic_order": "none"}, "notes_on_the_results": {"notes": ["Without the coupling, neither edge is a threefold level that lies clear of the other bands, so no split-off energy is given.", "The remaining notes are on the crystal's structure and ground state.", "Only estimates put some other structures of this formula higher, so one may still be lower. They rest partly on a stored DFT result in ABINIT's r²SCAN, shifted by a fit to the scale of our DFT code's r²SCAN, and partly on a structure that a learned potential relaxed, and DFT didn't."]}, "run_times": {"this_property": ["Our DFT code, r²SCAN+SOC single point with band energies (24 atoms, 36 k-points, with a search for the band edges over many further k-points): 19 s on 16 vCPUs (AMD EPYC)."]}}